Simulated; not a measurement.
{"formula": "Tl2Sn2Si2O7", "space_group": "P-3m1", "property": "relaxed structure and formation energy", "method": {"name": "r²SCAN", "program": "our DFT code", "known_error": "On oxides and halides in our tests, it missed measured formation enthalpies by 0.07 eV per atom and volumes by 1% on average. Its competing phases and elements may have used any of our builds. Put on one zero, their energies agreed within 0.13 meV per atom in nine of ten, but about one magnetic run in fifty ended in another state."}, "notes": ["A learned potential took the relaxation's first steps, and DFT finished it. No distortion of lower symmetry was looked for, except any that an order of spins or orbitals brings, so the crystal may be unstable against one.", "The values with spin–orbit coupling rest on a further run, with no atom moved. All the others leave it out. In our tests on six compounds, our DFT code and VASP differed by 0.01 eV per atom on average in the coupling's effect on the formation energy.", "The hull is built from a list of measured and predicted phases of these elements, in the same method. Most of those were relaxed by a learned potential and then loosely by DFT, which in a few left the potential's cell as it was.", "Without spin–orbit coupling, which lowers free atoms of Tl, Pb, Bi and Po, the cohesive energy is too high.", "A label such as O1 counts that element's sites, in the structure's order.", "The formation energy is relative to hcp Tl, grey Sn, diamond Si and O₂ molecules.", "Our list of phases has no other structure of this formula, so none was compared.", "The gap in r²SCAN is typically 20 to 30% too narrow, by our tests."], "structure": {"cell": {"a": 5.601, "c": 7.995}, "sites": [["Tl", "2d", "1/3", "2/3", 0.4006], ["Sn", "2d", "1/3", "2/3", 0.8833], ["Si", "2c", 0, 0, 0.2047], ["O", "1a", 0, 0, 0], ["O", "6i", 0.1592, 0.8408, 0.7308]], "relaxed_in": "r²SCAN", "before_relaxation": {"source": "a calculated one, made by putting other elements into a structure from the Materials Project or the Crystallography Open Database and relaxing it with the learned potential PET-OMat", "space_group": "P-3m1", "cell": {"a": 5.673, "c": 8.244}, "sites": [["Tl", "2d", "1/3", "2/3", 0.401], ["Sn", "2d", "1/3", "2/3", 0.8856], ["Si", "2c", 0, 0, 0.2006], ["O", "1a", 0, 0, 0], ["O", "6i", 0.1585, 0.8415, 0.735]]}}, "values": {"formation_energy_eV_per_atom": -2.057, "energy_above_hull_meV_per_atom": 0, "cohesive_energy_eV_per_atom": 5.13, "band_gap_eV": 2.63, "gap_is_direct": false, "least_direct_gap_eV": 3.16, "density_g_per_cm3": 6.22, "volume_Å3_per_atom": 16.71, "magnetic_order": "none", "formation_energy_with_spin_orbit_eV_per_atom": -2.025, "band_gap_with_spin_orbit_eV": 2.56, "least_direct_gap_with_spin_orbit_eV": 3.1, "dimensions_of_bonding": 3, "is_polar": false, "nearest_neighbours_Å": {"Si–O": 1.63, "Sn–O": 2.08, "Tl–O": 2.99}, "neighbours": {"Tl": "9 O (6 at 2.99 and 3 at 3.13 Å), 3 Si at 3.59 Å and 3 Tl at 3.60 Å", "Sn": "3 O at 2.08 Å [SnO₃ trigonal pyramid]", "Si": "4 O (3 at 1.63 and 1 at 1.64 Å) [SiO₄ tetrahedron]", "O1": "2 Si at 1.64 Å (180° apart)", "O2": "1 Si at 1.63 Å, 1 Sn at 2.08 Å (Si–O–Sn 126°) and 3 Tl (2 at 2.99 and 1 at 3.13 Å)"}, "shortest_distances_of_other_pairs_Å": {"Si–Si": 3.27, "Sn–Si": 3.31, "Sn–Sn": 3.73, "Tl–Sn": 3.86}, "lowest_mixture_of_other_formulas": [{"formula": "Tl2SnSi3O9", "space_group": "P2_12_12_1", "share_of_atoms": 0.769, "formation_energy_eV_per_atom": -2.392, "structure_is_by_analogy": true}, {"formula": "SnO2", "space_group": "P4_2/mnm", "share_of_atoms": 0.115, "formation_energy_eV_per_atom": -1.869, "structure_is_from": "the Materials Project"}, {"formula": "Sn", "share_of_atoms": 0.064}, {"formula": "Tl", "share_of_atoms": 0.051}], "energy_above_that_mixture_meV_per_atom": -1}, "notes_on_the_results": {"notes": ["Through its 9 O, Tl shares faces with 3 Tl and 1 Sn, edges with 3 Sn and 3 Si, and corners with 6 Tl and 3 Si. Through its 3 O, Sn shares a face with 1 Tl, edges with 3 Tl, and corners with 3 Si. Through its 4 O, Si shares edges with 3 Tl, and corners with 3 Tl, 3 Sn and 1 Si (Si–O–Si 180°).", "No moments survive from a start with parallel spins.", "The band gap is indirect, from Γ to K. The least direct gap lies at a point near k = (0.32, 0.32, 0). Here k is in the reciprocal axes of the conventional cell."]}, "run_times": {"relaxation_and_ground_state": ["The learned potential PET-MAD, first guess at the structure, which DFT may not use (13 atoms): 16 s on 4 vCPUs (AMD EPYC).", "Our DFT code, r²SCAN single point, 2 runs (13 atoms): 5 s (36 k-points) and 6 s (48 k-points, spin-polarised) on 4 vCPUs (Intel Xeon 6975P-C).", "Our DFT code, r²SCAN relaxation, 2 runs (13 atoms): 16 s (240 k-points, 2 steps) and 17 s (48 k-points, 8 steps) on 4 vCPUs (AMD EPYC).", "Our DFT code, r²SCAN single point with band energies, 4 runs (13 atoms, 48 k-points): from 3 s (bands at 11 k-points) to 23 s (bands at 39 k-points) on 4 vCPUs, summing to 47 s.", "Our DFT code, r²SCAN+SOC single point with band energies (13 atoms, 36 k-points, bands at 12 k-points): 18 s on 4 vCPUs (AMD EPYC).", "Together these used 8.3 vCPU-minutes."]}}